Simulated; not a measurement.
{"material": "amorphous SiO₂/largely crystalline HfO₂ with an oxide layer of 75% Ta and 25% Nb", "family": "dipole layers between amorphous silica and largely crystalline hafnia", "design": {"dopant": "Ta", "codopant": "Nb", "share": 25}, "added_cations_1e14_per_cm2": {"Nb": 1.81, "Ta": 5.44}, "method": "Learned potentials made this structure. NEP89 quenched the two films, and PET-MAD relaxed them, and then, with every mass set to 25 u, melted the middle of the stack at 5000 K, held it at 3200 K for 4.5 ps, cooled it to 1400 K in 9 ps and then to 100 K, and relaxed it. r²SCAN at 500 eV (PAW, Γ point, dipole correction) then relaxed it for up to 12 steps, towards 0.12 eV/Å. Atoms tagged 0 stayed where the potentials put them, and those tagged 2 moved as one body. The undoped stacks' and crystalline oxides' values were calculated beforehand in the DFT code, with the same PAW files. A threshold shift is the vacuum step of a blank, which is the same stack with a layer of HfO₂, less this stack's.", "check_against_measurements": "This method missed its check: for six elements, differences between mean shifts were 0.32 V off, where 0.25 was allowed and predicting no change gives 0.44. That supports a large change's direction, and not its size. The other quantities are unchecked. No measured shift was compared for Nb.", "limits": "There is no silicon channel, gate metal or fixed charge, and the layer was put at the interface by hand. The potentials have no explicit long-range electrostatics. PET-MAD's energies favour large dipoles more than r²SCAN's do, so it probably exaggerates differences between layers. The slab's free faces can set its gap. The melt's height is fixed by an assumed volume for each oxide, which the added thickness mostly repeats.", "note": "This is one small glass. Its step scatters from glass to glass by 0.6 to 1.2 V, depending on the layer, so only the mean of many is a prediction. A state's shares are as the DFT code divides it among the atoms, and another division would give other shares.", "zero_of_the_shifts": "The blank only adds HfO₂ to HfO₂, which should shift nothing, yet its vacuum step lies 0.26 ± 0.05 V from that of the stack with no layer, for an unknown cause. So the zero of these shifts is unsure by about that much, and those from the blank were mostly more negative than the measured ones. This layer's mean shift is negative from the blank and positive from the stack with no layer, so the calculation doesn't show which way it moves a threshold.", "threshold_shift_of_all_cells_V": {"mean": -0.196, "standard_error": 0.076, "cells": 127, "mean_from_the_stack_with_no_layer": 0.067}, "r2SCAN": {"vacuum_step_hafnia_less_silica_eV": -2.498, "slab_gap_eV": 4.011, "highest_filled_state_shares": {"O": 0.96, "Si": 0.04, "Hf": 0.0, "Ta": 0.0, "Nb": 0.0}, "lowest_empty_state_shares": {"O": 0.35, "Si": 0.0, "Hf": 0.14, "Ta": 0.49, "Nb": 0.02}, "threshold_shift_V": 1.614, "largest_force_left_eV_per_angstrom": 0.077, "dopants": {"Nb": {"effective_coordination_number": 3.83, "oxygen_bond_angstrom": 1.862, "share_of_its_oxygens_on_Si": 0.12, "share_of_its_oxygens_on_Hf": 0.38}, "Ta": {"effective_coordination_number": 4.97, "oxygen_bond_angstrom": 1.941, "share_of_its_oxygens_on_Si": 0.0, "share_of_its_oxygens_on_Hf": 0.71}}, "Si_O_Si_bridges": 47, "oxygens_on_one_Si": 2, "O_O_bonds": 0}, "structure_from_the_learned_potentials": {"cell_angstrom": [10.5, 10.5, 30.0], "elements": "O Si O O O O Si O O O Si O O Si O O Si Si Si O O Si O O O Si Si O Si O O O Si O O Si Si O O Si O Si O Si O O O O Si Si O O Si O O Si O O Si O O O O O O O Si O O O Si O O O Hf O O O O O Hf O O Hf O O Hf O O O Hf O O O Hf O O O Hf O Hf O O O O O O O O O O O Hf O O Hf Hf Hf O O Hf O O Hf Hf Hf Hf Hf Hf Hf O O O Hf Hf Hf O O O O O O Hf O O Ta O Ta Nb O O O O Ta O O O O O O O O Ta O O O Ta O O Nb Ta O", "tags": "0100100010110011011101001011001101001001100010000001001000010111011011111122122211121122122121122121112221121222221121222221212221111111211112121111111111111111111111111111", "positions_angstrom": [[7.891, 5.193, 6.486], [9.315, 1.837, 10.521], [6.822, 0.282, 8.215], [1.609, 0.13, 8.166], [1.782, 1.464, 10.491], [0.536, 1.276, 6.044], [8.693, 3.921, 7.15], [8.406, 7.182, 8.187], [0.85, 9.023, 11.756], [0.491, 7.145, 8.079], [8.868, 4.71, 10.249], [7.788, 1.773, 10.026], [2.058, 3.404, 5.536], [9.74, 7.282, 9.125], [9.751, 6.094, 10.259], [7.017, 8.867, 10.086], [4.563, 2.6, 8.424], [2.178, 8.085, 11.526], [3.708, 4.022, 10.92], [7.362, 5.072, 10.688], [5.439, 8.671, 7.919], [9.829, 9.41, 11.314], [3.94, 5.146, 5.397], [1.858, 6.798, 5.806], [2.953, 5.108, 9.99], [4.308, 0.776, 6.095], [5.998, 5.873, 11.045], [1.936, 6.779, 12.448], [6.03, 9.64, 9.069], [7.02, 7.79, 6.013], [5.954, 9.708, 12.325], [3.773, 0.929, 12.169], [7.302, 1.797, 8.481], [9.773, 8.746, 9.821], [4.41, 7.724, 5.651], [0.564, 7.515, 6.483], [7.006, 8.614, 11.704], [9.622, 7.086, 5.855], [4.414, 2.258, 5.347], [2.38, 1.772, 12.001], [9.642, 0.541, 11.443], [1.221, 1.483, 8.968], [6.127, 2.892, 8.522], [3.434, 6.524, 6.133], [4.994, 4.726, 11.626], [3.928, 3.719, 7.47], [5.436, 10.142, 5.738], [4.317, 1.161, 7.687], [8.194, 6.815, 6.606], [3.628, 3.622, 5.881], [8.135, 2.38, 7.197], [3.48, 8.895, 12.034], [0.884, 2.815, 6.465], [3.536, 6.479, 7.743], [10.12, 1.568, 9.148], [1.424, 10.497, 6.544], [8.848, 4.271, 8.71], [2.868, 0.084, 5.808], [5.616, 8.594, 6.302], [9.499, 3.398, 11.056], [0.703, 9.109, 6.225], [6.456, 7.109, 11.995], [2.755, 3.368, 12.05], [4.822, 10.196, 10.034], [10.112, 3.799, 6.376], [4.043, 2.766, 9.931], [3.544, 6.482, 9.355], [1.507, 2.741, 7.981], [5.118, 6.548, 9.831], [8.563, 8.793, 12.159], [4.51, 10.085, 11.644], [2.585, 7.648, 9.998], [6.602, 8.716, 20.869], [6.621, 6.221, 20.822], [10.16, 0.674, 23.124], [8.413, 10.058, 22.837], [10.047, 0.947, 20.776], [6.661, 9.736, 24.649], [8.412, 7.334, 22.645], [8.408, 2.084, 22.637], [0.488, 1.144, 14.946], [1.342, 6.082, 19.178], [10.122, 6.186, 21.008], [4.91, 8.588, 24.226], [8.434, 9.148, 19.254], [7.446, 1.246, 16.056], [1.409, 8.59, 24.23], [1.409, 4.811, 22.839], [4.951, 0.947, 19.163], [4.91, 10.059, 22.834], [8.409, 3.335, 24.223], [6.723, 1.039, 21.04], [8.411, 4.809, 22.837], [7.878, 1.342, 18.803], [8.397, 7.583, 20.544], [3.161, 2.043, 24.593], [3.165, 7.294, 24.602], [6.725, 8.725, 15.293], [6.66, 5.923, 23.128], [3.16, 0.993, 20.998], [10.277, 10.099, 19.097], [2.735, 4.77, 17.142], [4.908, 4.81, 22.838], [6.657, 7.295, 24.597], [6.659, 2.043, 24.591], [3.184, 6.186, 20.994], [1.478, 0.822, 19.09], [4.906, 7.335, 22.642], [3.117, 8.733, 20.528], [4.908, 2.084, 22.637], [10.156, 2.042, 24.596], [1.409, 10.06, 22.837], [3.16, 0.674, 23.122], [1.407, 7.337, 22.647], [9.621, 0.092, 17.237], [8.43, 2.37, 20.531], [8.411, 8.587, 24.228], [3.14, 4.878, 19.163], [3.159, 9.736, 24.65], [1.406, 2.087, 22.64], [4.908, 3.335, 24.223], [10.162, 9.734, 24.653], [10.157, 7.292, 24.605], [1.483, 7.523, 20.559], [10.159, 5.925, 23.131], [1.416, 2.276, 20.513], [1.408, 3.337, 24.226], [6.662, 0.672, 23.122], [3.159, 5.925, 23.13], [6.64, 10.186, 19.419], [8.544, 6.03, 19.076], [10.202, 5.18, 17.29], [3.322, 10.223, 17.222], [6.44, 5.04, 18.973], [4.901, 7.541, 20.516], [4.953, 2.423, 20.508], [6.659, 4.483, 24.651], [10.248, 3.597, 20.929], [3.859, 5.75, 14.372], [6.705, 6.691, 17.32], [1.16, 4.502, 14.799], [10.159, 4.482, 24.653], [3.278, 10.301, 19.2], [3.158, 4.483, 24.653], [9.126, 3.375, 18.844], [8.262, 2.478, 17.162], [3.11, 3.467, 20.652], [2.216, 8.834, 16.582], [1.225, 3.888, 16.571], [7.331, 4.143, 17.246], [9.038, 8.073, 16.488], [3.99, 7.976, 16.314], [8.454, 5.735, 15.01], [10.23, 4.904, 19.433], [1.405, 9.967, 15.385], [4.736, 6.214, 18.973], [10.356, 8.668, 20.609], [5.047, 8.829, 18.831], [1.376, 8.79, 18.366], [4.866, 3.731, 18.883], [1.644, 7.288, 15.52], [9.812, 2.668, 16.103], [8.615, 6.224, 16.65], [9.298, 0.042, 14.555], [1.327, 1.508, 13.199], [1.764, 2.181, 16.199], [5.752, 8.264, 16.825], [1.248, 3.608, 18.857], [6.773, 9.797, 17.42], [2.191, 6.043, 14.207], [8.297, 9.867, 15.963], [6.783, 3.582, 20.45]]}, "structure_after_r2SCAN": {"cell_angstrom": [10.5, 10.5, 30.0], "elements": "O Si O O O O Si O O O Si O O Si O O Si Si Si O O Si O O O Si Si O Si O O O Si O O Si Si O O Si O Si O Si O O O O Si Si O O Si O O Si O O Si O O O O O O O Si O O O Si O O O Hf O O O O O Hf O O Hf O O Hf O O O Hf O O O Hf O O O Hf O Hf O O O O O O O O O O O Hf O O Hf Hf Hf O O Hf O O Hf Hf Hf Hf Hf Hf Hf O O O Hf Hf Hf O O O O O O Hf O O Ta O Ta Nb O O O O Ta O O O O O O O O Ta O O O Ta O O Nb Ta O", "tags": "0100100010110011011101001011001101001001100010000001001000010111011011111122122211121122122121122121112221121222221121222221212221111111211112121111111111111111111111111111", "positions_angstrom": [[7.891, 5.193, 6.486], [9.313, 1.83, 10.535], [6.822, 0.282, 8.215], [1.609, 0.13, 8.166], [1.833, 1.454, 10.476], [0.536, 1.276, 6.044], [8.693, 3.921, 7.15], [8.406, 7.182, 8.187], [0.859, 8.969, 11.763], [0.491, 7.145, 8.079], [8.892, 4.709, 10.247], [7.792, 1.768, 10.026], [2.058, 3.404, 5.536], [9.74, 7.282, 9.125], [9.775, 6.094, 10.256], [7.019, 8.861, 10.082], [4.563, 2.6, 8.424], [2.229, 8.108, 11.531], [3.732, 4.043, 10.878], [7.387, 5.09, 10.668], [5.439, 8.671, 7.919], [9.849, 9.394, 11.318], [3.94, 5.146, 5.397], [1.858, 6.798, 5.806], [2.962, 5.13, 9.974], [4.308, 0.776, 6.095], [6.023, 5.878, 11.018], [2.091, 6.782, 12.455], [6.03, 9.64, 9.069], [7.02, 7.79, 6.013], [5.993, 9.706, 12.333], [3.931, 1.018, 12.122], [7.302, 1.797, 8.481], [9.775, 8.747, 9.82], [4.41, 7.724, 5.651], [0.564, 7.515, 6.483], [7.025, 8.603, 11.694], [9.622, 7.086, 5.855], [4.414, 2.258, 5.347], [2.502, 1.782, 11.939], [9.656, 0.524, 11.444], [1.221, 1.483, 8.968], [6.127, 2.892, 8.522], [3.434, 6.524, 6.133], [5.029, 4.713, 11.575], [3.928, 3.719, 7.47], [5.436, 10.142, 5.738], [4.317, 1.161, 7.687], [8.194, 6.815, 6.606], [3.628, 3.622, 5.881], [8.135, 2.38, 7.197], [3.482, 8.987, 12.046], [0.884, 2.815, 6.465], [3.536, 6.479, 7.743], [10.128, 1.57, 9.167], [1.424, 10.497, 6.544], [8.848, 4.271, 8.71], [2.868, 0.084, 5.808], [5.616, 8.594, 6.302], [9.502, 3.394, 11.058], [0.703, 9.109, 6.225], [6.457, 7.107, 11.992], [2.78, 3.401, 12.022], [4.836, 10.198, 10.03], [10.112, 3.799, 6.376], [4.044, 2.766, 9.925], [3.562, 6.504, 9.345], [1.507, 2.741, 7.981], [5.138, 6.556, 9.814], [8.58, 8.764, 12.151], [4.568, 10.116, 11.639], [2.634, 7.682, 10.004], [7.377, 8.463, 20.653], [7.386, 5.97, 20.611], [10.94, 0.458, 22.904], [9.193, 9.842, 22.617], [10.827, 0.708, 20.587], [7.441, 9.52, 24.428], [9.192, 7.118, 22.425], [9.188, 1.869, 22.417], [1.084, 0.733, 14.932], [2.123, 5.81, 18.958], [10.901, 5.953, 20.78], [5.69, 8.372, 24.006], [9.208, 8.85, 19.009], [8.231, 0.952, 15.891], [2.189, 8.374, 24.009], [2.189, 4.596, 22.619], [5.739, 0.686, 18.944], [5.69, 9.843, 22.614], [9.189, 3.12, 24.003], [7.509, 0.787, 20.81], [9.191, 4.593, 22.617], [8.781, 0.993, 18.596], [9.177, 7.332, 20.322], [3.941, 1.827, 24.373], [3.945, 7.078, 24.382], [7.362, 8.433, 15.084], [7.44, 5.707, 22.908], [3.946, 0.763, 20.777], [11.02, 9.848, 18.875], [3.546, 4.408, 16.935], [5.688, 4.595, 22.618], [7.437, 7.079, 24.376], [7.439, 1.828, 24.371], [3.952, 5.96, 20.78], [2.234, 0.559, 18.894], [5.686, 7.12, 22.422], [3.885, 8.494, 20.319], [5.688, 1.869, 22.417], [10.936, 1.826, 24.376], [2.189, 9.844, 22.616], [3.94, 0.458, 22.902], [2.187, 7.122, 22.427], [10.495, -0.314, 16.915], [9.215, 2.113, 20.326], [9.191, 8.372, 24.008], [3.917, 4.613, 18.917], [3.939, 9.52, 24.429], [2.186, 1.871, 22.419], [5.688, 3.12, 24.003], [10.942, 9.518, 24.432], [10.937, 7.076, 24.385], [2.246, 7.286, 20.316], [10.939, 5.71, 22.911], [2.182, 2.028, 20.297], [2.188, 3.122, 24.005], [7.442, 0.456, 22.901], [3.939, 5.71, 22.91], [7.418, 9.907, 19.2], [9.3, 5.775, 18.87], [10.95, 4.887, 17.11], [4.08, 9.917, 17.029], [7.204, 4.798, 18.776], [5.655, 7.288, 20.307], [5.726, 2.167, 20.282], [7.439, 4.268, 24.431], [11.019, 3.36, 20.725], [4.28, 5.715, 14.068], [7.425, 6.411, 17.094], [1.815, 4.19, 14.687], [10.939, 4.267, 24.433], [4.046, 10.05, 18.984], [3.938, 4.268, 24.433], [9.842, 3.134, 18.658], [8.981, 2.214, 16.983], [3.879, 3.219, 20.411], [2.93, 8.532, 16.392], [2.005, 3.522, 16.41], [8.105, 3.93, 17.021], [9.704, 7.701, 16.222], [4.659, 7.626, 16.135], [9.294, 5.318, 14.775], [10.99, 4.659, 19.212], [2.216, 9.616, 15.097], [5.496, 5.959, 18.764], [11.119, 8.439, 20.408], [5.804, 8.562, 18.63], [2.108, 8.519, 18.201], [5.657, 3.47, 18.666], [2.19, 6.936, 15.555], [10.567, 2.353, 16.027], [9.334, 5.828, 16.412], [9.944, -0.361, 14.331], [1.542, 1.389, 13.168], [2.498, 1.81, 16.034], [6.426, 7.965, 16.637], [1.981, 3.329, 18.643], [7.522, 9.485, 17.213], [2.589, 5.854, 14.053], [8.988, 9.476, 15.749], [7.556, 3.314, 20.228]]}, "run_times": ["melt and quench of 2 cells with the learned potential PET-MAD, 64 runs (172 atoms): 3,466 to 6,627 s each on 4 vCPUs (AMD EPYC, Intel Xeon).", "r²SCAN relaxation, 128 runs (172 atoms): 137 to 808 s each on 16 vCPUs (AMD EPYC, Intel Xeon).", "HSE06 single point, 4 runs (172 atoms): 474 to 618 s each on 16 vCPUs (AMD EPYC)."]}